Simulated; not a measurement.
{"formula": "Ag2PbThBr8", "space_group": "P-1", "property": "Bader charges", "method": {"name": "r²SCAN+rVV10, with Bader's analysis of the density", "program": "our DFT code", "known_error": "In our tests on over 100 crystals, our DFT code's and VASP's mean charges of an element differed by 0.01 e in the median, and by about 0.3 e at most, in perchlorates, where our DFT code's match a calculation with all the electrons."}, "notes": ["Sites are numbered by element in the order of the structure's list, and are given only where an element's atoms differ by 0.05 e or more.", "A Bader charge is not an oxidation state: in a salt it's usually smaller, and in an alloy it also counts how the atoms share the space.", "Our own script averages the atoms' charges, and gives any maximum of the density on a bond between two like atoms of a non-metal or metalloid to those atoms.", "The values leave out spin–orbit coupling.", "The remaining notes are on the crystal's structure and ground state.", "r²SCAN+rVV10 puts Cu's and Ag's filled d levels too high, so such a compound's gap is typically 1 to 2 eV too narrow, and can close.", "With spin–orbit coupling a gap in r²SCAN+rVV10 is usually too narrow, so it needn't be nearer the real one than the gap without."], "structure": {"cell": {"a": 6.839, "b": 6.868, "c": 8.882, "alpha": 71.47, "beta": 90.04, "gamma": 79.42}, "sites": [["Ag", "2i", 0.5125, 0.2996, 0.186], ["Pb", "1a", 0, 0, 0], ["Th", "1b", 0, 0, 0.5], ["Br", "2i", 0.0899, 0.275, 0.1974], ["Br", "2i", 0.1293, 0.2383, 0.6763], ["Br", "2i", 0.385, 0.7563, 0.5193], ["Br", "2i", 0.4092, 0.743, 0.088]], "relaxed_in": "r²SCAN+rVV10", "starting_structure": "a calculated one from the Alexandria database"}, "values": {"mean_charges_e": {"Ag": 0.49, "Pb": 1.21, "Th": 2.44, "Br": -0.58}, "charges_of_unlike_sites_e": {"Br1": -0.61, "Br2": -0.61, "Br3": -0.56, "Br4": -0.53}, "mean_basin_volumes_Å3": {"Ag": 23.4, "Pb": 25.5, "Th": 21.3, "Br": 36.7}}, "ground_state": {"method": "r²SCAN+rVV10", "program": "our DFT code", "energy_above_hull_meV_per_atom": 60, "magnetic_order": "none"}, "run_times": {"this_property": ["Our DFT code, r²SCAN+rVV10 single point with Bader charges (12 atoms, 120 k-points): 25 s on 16 vCPUs (Intel Xeon)."]}}